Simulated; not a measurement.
{"formula": "CrPO4·H2O", "space_group": "C2/c", "property": "magnetocrystalline anisotropy and orbital moments", "method": {"name": "r²SCAN with spin–orbit coupling, in the projected form, by second variation, without the spins' canting", "program": "dft", "known_error": "On insulators with first-row d³ or high-spin d⁵ ions in our tests, it missed the measured anisotropy by up to 0.35 meV per magnetic atom. On eight of those in the DFT code, second variation missed by up to 0.13 meV, which was half of that crystal's measured value, and gave the wrong sign for one with a tiny anisotropy. r²SCAN has no unique form for spins that can tilt. On 60 random magnets with small cells, in the DFT code but with older PAW data and coarser k-meshes, the spin–orbit part in its multicollinear form, which we trust less, differed from the projected form's by a median of 21%, and had the other sign for 6."}, "notes": ["The anisotropy is for 0 K, and includes the dipolar energy. We haven't tested the orbital moments against measurements.", "The remaining notes are on the crystal's structure and ground state.", "In our tests on oxides, the gap in r²SCAN with a U missed measured ones by 0.5 eV on average, and was about as often too wide as too narrow.", "r²SCAN+U can choose the wrong magnetic order, or give one to a crystal that really has none."], "caution": "Some of these results are doubtful; see the notes after them.", "structure": {"cell": {"a": 6.562, "b": 7.768, "c": 7.283, "beta": 116.18}, "sites": [["Cr", "4c", 0.25, 0.25, 0], ["H", "8f", 0.0928, 0.0445, 0.7005], ["P", "4e", 0, 0.4185, 0.25], ["O", "4e", 0, 0.8786, 0.25], ["O", "8f", 0.0212, 0.3086, 0.0864], ["O", "8f", 0.2148, 0.4661, 0.8476]], "relaxed_in": "r²SCAN+U (U = 1 eV on Cr)", "starting_structure": "a guess, made by putting other elements into another crystal's structure, and relaxing or resizing it with learned potentials"}, "values": {"anisotropy_constant_MJ_per_m3": 0.053, "anisotropy_energy_meV_per_magnetic_atom": 0.027, "easy_axis": "[1 0 0.77]", "hard_axis": "b", "direction_is_clear_of_the_known_error": false, "spin_magnetisation_T": 0.42, "orbital_moments_μB": {"spins along [1 0 0.77]": {"Cr": -0.024}, "spins along [3 0 −4]": {"Cr": -0.026}}}, "ground_state": {"method": "r²SCAN+U", "program": "dft", "energy_above_hull_meV_per_atom": 0, "magnetic_order": "ferromagnetic"}, "notes_on_the_results": {"notes": ["Spin–orbit coupling is added to the collinear state by second variation. In r²SCAN the spin moments within atomic spheres are Cr 2.38 μB. This calculation leaves out the U, so its moments and gap differ from the ground state's. Without spin–orbit coupling, and on a rough k-mesh, the gap is about 2.2 eV.", "The easiest direction comes out as [1 0 0.77]. Spins along [3 0 −4] cost 0.0274 meV per magnetic atom more, and along b, the hardest, 0.0285. The barrier between the first two is K = 0.053 MJ/m³. K is less than semilocal functionals usually miss by in an insulator, so which direction is easier isn't settled.", "In meV per magnetic atom, the energy along [3 0 −4] less that along [1 0 0.77] is made of +0.0164 from spin–orbit coupling in second variation and +0.0110 from the dipolar fields between the atoms (without a sample's shape). Half the change in each element's spin–orbit energy is Cr +0.0130, H +0.0000, P +0.0000, O +0.0031. That splits what two elements cause together equally between them, and would add up to the first part if second order were exact.", "Orbital moments are means over a site's atoms, projected on orthogonalised (Löwdin) atomic orbitals, in second variation, and positive where parallel to the atom's spin.", "The anisotropy field 2|K|/M would be 0.316 T and the hardness 0.61, but no field, magnetic hardness or energy product is given as a value, since K's sign isn't settled.", "The dipolar part is summed over the spin density of the run without spin–orbit coupling. It leaves out each atom's field on itself, taking an atom to be all the points that lie nearest to it. With touching spheres as the atoms, it would be +0.0168 meV per magnetic atom, in place of +0.0110.", "In its projected form, r²SCAN sees the spin density only along the direction that is being tested, so a tilt of the spins away from that direction has no exchange field. Symmetry lets the spins cant when they lie along some of these directions. The projected form leaves out the energy of that canting, which can exceed the whole anisotropy, and reverse its sign. Second variation in the multicollinear form, which includes canting but can also give an ion a false anisotropy, above all one of spin ½, would make the whole energy along [3 0 −4] less that along [1 0 0.77] +0.044 meV per magnetic atom, in place of +0.027.", "The finest k-mesh has 504 points, with a smearing of 0.05 eV. The directions are compared by their free energies at that smearing. The PAW data and the cutoff, of 594 eV, are the defaults of the DFT code."]}, "run_times": {"this_property": ["r²SCAN single point (18 atoms, 63 k-points, spin-polarised): 15 s on 4 vCPUs (Intel Xeon).", "NumPy and SciPy, dipolar sum over the spin density: 10 s on 4 vCPUs (Intel Xeon).", "r²SCAN single point with force-theorem magnetic anisotropy, continued from the converged state, 2 runs (18 atoms, 63 k-points, 504-point k-mesh for the non-self-consistent bands, spin-polarised): 2.2 to 3.9 min each on 4 vCPUs (Intel Xeon).", "Together these used 26 vCPU-minutes."]}}